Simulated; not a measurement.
{"reaction": "[Ru(HO₂)(H₂O)₅]²⁺ + HO₂⁻ ⇌ [Ru(HO₂)₂(H₂O)₄]⁺ + H₂O", "what": "Binding of HO₂⁻, to give Ru(III) with 2 × peroxide, at a net charge of +1", "ligand": {"name": "peroxide", "as_a_neutral_molecule": "H₂O₂", "SMILES_without_its_movable_protons,_and_with_its_donors_numbered": "[O-:1][O-:2]"}, "about": "An equilibrium in water at 25 °C and infinite dilution, of the sort that decides what wet etches, cleans and polishes dissolve and keep in solution. A complex here has one central atom, and is given in its lowest form found, with whatever number of bound waters that has. Ions and ligands are crossed to fill series, so many of these species would really precipitate, polymerise or react further, or form too slowly to be seen, and none of that is considered.", "series": ["Binding of HO₂⁻, to give M(III) with 2 × peroxide, at a net charge of +1", "Binding of L, with a charge of −1, to give Ru(III) with 2 × L, at a net charge of +1", "Binding of HO₂⁻, to give Ru(III) with n × peroxide, at a net charge of +3 − n"], "method": {"solvent": "There are two models of the water, both inside a continuum. The fuller one gives each solute 12 explicit outer waters, beyond any that are bound to its centre. The other has no outer waters. The continuum has no hydrogen bonds, and hydrates small or highly charged ions too weakly, so without outer waters a reaction that neutralises charge is often too favourable by many powers of ten.", "structures": "The learned potential OrbMol-v2, with a cheap continuum and corrections from DFT, searched the number of bound waters, the donors, the protons' places, the shape and the conformation. The lowest forms were then relaxed in B3LYP-D4 by PySCF, in C-PCM water with SMD's radii, with def2-SVP on H to F, def2-TZVP on heavier atoms (less the main groups' f functions), and diffuse functions on N, chalcogens and halogens. They were ranked by their free energy in ωB97M-V, the main method, less 8 kJ/mol for each bound water, which is our estimate of its gain from outer waters. The lowest was given outer waters, as were any close second and any likely form with one or two more bound waters, which may last only among outer ones. The lowest of those was then taken, by that method and the potential's vibrations, or by DFT's own where those were in doubt. It's used in every method. The model with no outer waters uses the form from which that cluster was begun, which needn't be its own lowest. Except under its clusters, a species is described below as it is with no outer waters.", "outer_waters": "The learned potential searched about 250 arrangements of the outer waters on that form, and B3LYP-D4 relaxed the whole of the likeliest cluster in which the solute keeps its protons and ligands. Its vibrations are from one-sided differences of DFT's forces, less the potential's estimate of their anharmonic error. A solute X has the chemical potential of X(H₂O)₁₂, less that of (H₂O)₁₂ at a twelfth of the liquid's concentration. One minimum so stands for the liquid's many arrangements. Bound waters may come off as it relaxes, which leaves more than 12 outer ones, and those further ones are subtracted at water's own chemical potential. The solute's conformation isn't searched again among the waters, so it may keep an inner hydrogen bond that they would really open. A free ligand, or an ion with only water's ligands, usually has the mean of two or three independent searches. Any CCSD(T) value with outer waters is ωB97M-V's, plus what CCSD(T) changes in the reaction without them, in which each proton is for this counted as H₃O⁺ less H₂O. There is none if a species has another form among the waters.", "free_energies": "All methods share the terms for nuclear motion: a rigid rotor with B3LYP-D4's unscaled harmonic vibrations, from differences of its forces, with Grimme's free-rotor entropy for modes under about 100 cm⁻¹. Small imaginary wavenumbers, which waters' nearly free turns often give, count as real. The terms include the spin's multiplicity and the symmetry number, which for a complex and its clusters is that of its donors on the nearest ideal polyhedron, halved if it's chiral and its ligand isn't. A linear complex has the whole molecule's, if that is larger. Other forms, conformers and orbital degeneracy aren't counted. Solutes are at 1 mol/L, and water is the pure liquid.", "energies": "Final energies are single points by PySCF, in the def2-TZVPD basis with density fitting, in SMD's continuum of water at 25 °C, with SMD18's radii for Br and I and at least 2 Å for each metal. Elements past Kr have def2's scalar-relativistic core potentials, and there is no other relativity, no spin–orbit coupling and no counterpoise correction. The second continuum is C-PCM, with 1.2 times the van der Waals radii (1.32 Å for H, and at least 2.4 Å for metals) and no surface tensions. The values in a vacuum are on the same structures. There most ions with two or more negative charges don't bind their last electrons, which only the basis holds in. ωB97M-V was repeated in def2-QZVPPD, as a check of the basis. Psi4 repeated ωB97M-V as a second code, with PCMSolver's IEF-PCM on the same spheres, in the median of five tilings. It began from PySCF's orbitals in a small basis, and took from PySCF SMD's surface tensions and any core potentials' integrals. Open shells are unrestricted. Several fillings of the centre's open shell were tried where its levels lie close.", "water": "With outer waters, a water molecule's chemical potential is the step from (H₂O)₁₂ to (H₂O)₁₃, by the means of about 16 searches of each. Without them, it's that of one molecule in the continuum, at 55.34 mol/L.", "properties": "Charges, spins and Wiberg's bond orders are of ωB97M-V's orbitals in SMD, in intrinsic atomic orbitals that are built on the free atoms' Hartree–Fock orbitals. The frontier levels are that calculation's too, where the lowest empty one is often a diffuse state, and the dipole is about the centre of mass.", "tests": "Of 464 species that were searched again with twice the starts, 13 came out over 14 kJ/mol lower with outer waters, which is 2.5 powers of ten in a constant, and 13 as much higher. The largest fall was 25 kJ/mol. Of 925 searches of outer waters on ions that had several, 1 ended over 25 kJ/mol above their middle one, or the lower of two. Such a stray is left out, but wouldn't be noticed in a complex with a ligand, which nearly always has only one. In 189 reactions with no outer waters, ωB97M-V/def2-QZVPPD was 2.9 kJ/mol from the main method on average (4.2% of their free energies' mean size). In 189 reactions with no outer waters, ωB97M-V by Psi4 was 0.9 kJ/mol from the main method on average (1.3% of their free energies' mean size).", "runs": "The runs below include those on rival forms, whose warnings needn't apply to the forms that are used."}, "results": [{"model": "with 12 outer waters", "equation": "[Ru(HO₂)(H₂O)₅]²⁺ + HO₂⁻ ⇌ [Ru(HO₂)₂(H₂O)₄]⁺ + H₂O", "known_error": "Against 553 binding constants that were measured, or follow from measured constants, ωB97M-V's values with 12 outer waters were 2.5 powers of ten off on average (50% of their mean size), with a mean error of +1.8. The other methods' average misses were: PBE0-D3(BJ) 3.3, r²SCAN-D4 2.9, CCSD(T) 2.5 (on 131). Between like-charged cases that differ only in the ion or the ligand, the 2741 changes were off by 67% of their measured mean size, and 92% of the 1754 of a power of ten or more had the right sign. Within one oxidation state, the 2708 changes were off by 67% of their measured mean size, and 92% of the 1736 of a power of ten or more had the right sign. The check of ωB97M-V, whose marks were 2 powers of ten, 50% and 85%, was missed. For the 172 with a ligand that we class, like this one, as binding by two donors, the mean error was +2.3, with a standard deviation of 1.8. For the 137 with this case's charges, the mean error was +1.3, with a standard deviation of 2.0. Too few have this ion or this ligand to give an error for those.", "scatter": "Independent searches of one solute's outer waters scatter by about 6 kJ/mol, which here is a standard deviation of about 1.5 in the value.", "log₁₀ K of binding": {"ωB97M-V": 10.9, "PBE0-D3(BJ)": 11.6, "r²SCAN-D4": 12.3}, "agreement": "The 3 methods agree in sign, and span 1.4, or 13% of ωB97M-V's value. They share the structures and the model of the water, whose errors aren't in that spread."}, {"model": "with no outer waters", "equation": "[Ru(HO₂)(H₂O)₅]²⁺ + HO₂⁻ ⇌ [Ru(HO₂)₂(H₂O)₄]⁺ + H₂O", "known_error": "Against 553 binding constants that were measured, or follow from measured constants, ωB97M-V's values with no outer waters were 9.3 powers of ten off on average (185% of their mean size), with a mean error of +9.3. The other methods' average misses were: PBE0-D3(BJ) 10.0, r²SCAN-D4 10.1, LC-ωPBE-D3(BJ) 10.4, CCSD(T) 9.1 (on 188). Between like-charged cases that differ only in the ion or the ligand, the 2741 changes were off by 121% of their measured mean size, and 93% of the 1754 of a power of ten or more had the right sign. Within one oxidation state, the 2708 changes were off by 120% of their measured mean size, and 93% of the 1736 of a power of ten or more had the right sign. The check of ωB97M-V, whose marks were 2 powers of ten, 50% and 85%, was missed. For the 172 with a ligand that we class, like this one, as binding by two donors, the mean error was +9.8, with a standard deviation of 4.6. For the 137 with this case's charges, the mean error was +7.7, with a standard deviation of 4.2. Too few have this ion or this ligand to give an error for those.", "log₁₀ K of binding": {"ωB97M-V": 21.9, "PBE0-D3(BJ)": 23.4, "r²SCAN-D4": 26.1, "LC-ωPBE-D3(BJ)": 21.5}, "agreement": "The 4 methods agree in sign, and span 4.6, or 21% of ωB97M-V's value. They share the structures and the model of the water, whose errors aren't in that spread.", "in_another_continuum": {"ωB97M-V in C-PCM": 31.1}, "repeats": {"ωB97M-V": 21.88, "ωB97M-V/def2-QZVPPD": 21.76, "ωB97M-V by Psi4": 21.9}}], "free_energy's_parts_kJ_per_mol": {"ωB97M-V energy in a vacuum": -1039.9, "ωB97M-V SMD solvation": 901.4, "B3LYP-D4 nuclear motion, with spin and symmetry": 13.5, "total with no outer waters": -124.9, "ωB97M-V change to the model with outer waters": 62.8, "total with 12 outer waters": -62.1}, "species": [{"species": "[Ru(HO₂)(H₂O)₅]²⁺", "spin": "doublet", "spins_tried": ["doublet"], "ωB97M-V_⟨S²⟩": 0.753, "coordination_number": 6, "shape": "octahedral", "opposite_each_other": ["H₂O and H₂O", "H₂O and H₂O", "H₂O and O of HO₂"], "bonds_to_the_centre": [{"donor": "O of HO₂", "B3LYP-D4_lengths_Å": [1.885], "ωB97M-V_bond_orders": [0.84]}, {"donor": "H₂O", "B3LYP-D4_lengths_Å": [2.062, 2.066, 2.095, 2.112, 2.125], "ωB97M-V_bond_orders": [0.36, 0.36, 0.34, 0.31, 0.28]}], "ωB97M-V_charges_e": {"Ru": 1.35, "HO₂": -0.39, "H₂O, on average": 0.21}, "ωB97M-V_spin_on_the_centre": 0.81, "the_ligands'_movable_protons_are_on": {"O": 1}, "most_positive_proton": {"on": "O", "ωB97M-V_charge_e": 0.451, "B3LYP-D4_bond_length_Å": 0.974}, "ωB97M-V_levels_eV": {"highest filled": -9.704, "lowest empty": -0.93}, "ωB97M-V_dipole_D": 7.72, "ωB97M-V_SMD_solvation_energy_kJ_per_mol": -957.6, "B3LYP-D4_zero_point_energy_kJ_per_mol": 381.4, "symmetry_number": 4, "searched": {"relaxations by the learned potential": 396, "constitutions ranked by DFT": 26, "forms that DFT began to relax": 10}, "its_clusters_with_outer_waters": [{"hydrogen_bonds_given_to_the_outer_waters": 10, "hydrogen_bonds_taken_from_them": 4, "ωB97M-V_charge_on_them_e": 0.71, "B3LYP-D4_bonds_to_the_centre_Å": {"O of HO₂": [1.926], "H₂O": [2.041, 2.055, 2.106, 2.111, 2.124]}, "ωB97M-V_chemical_potential_less_that_with_no_outer_waters_kJ_per_mol": -60.5}]}, {"species": "HO₂⁻", "spin": "singlet", "the_ligands'_movable_protons_are_on": {"O": 1}, "most_positive_proton": {"on": "O", "ωB97M-V_charge_e": 0.394, "B3LYP-D4_bond_length_Å": 0.971}, "ωB97M-V_most_negative_donor's_charge_e": -0.85, "ωB97M-V_levels_eV": {"highest filled": -8.121, "lowest empty": 1.699}, "ωB97M-V_dipole_D": 3.72, "ωB97M-V_SMD_solvation_energy_kJ_per_mol": -365.7, "B3LYP-D4_zero_point_energy_kJ_per_mol": 34.9, "symmetry_number": 1, "searched": {"relaxations by the learned potential": 88, "constitutions ranked by DFT": 1, "forms that DFT began to relax": 3}, "its_clusters_with_outer_waters": [{"hydrogen_bonds_given_to_the_outer_waters": 1, "hydrogen_bonds_taken_from_them": 5, "ωB97M-V_charge_on_them_e": -0.4, "ωB97M-V_chemical_potential_less_that_with_no_outer_waters_kJ_per_mol": -34.4}, {"hydrogen_bonds_given_to_the_outer_waters": 1, "hydrogen_bonds_taken_from_them": 5, "ωB97M-V_charge_on_them_e": -0.4, "ωB97M-V_chemical_potential_less_that_with_no_outer_waters_kJ_per_mol": -32.3}, {"hydrogen_bonds_given_to_the_outer_waters": 1, "hydrogen_bonds_taken_from_them": 4, "ωB97M-V_charge_on_them_e": -0.36, "ωB97M-V_chemical_potential_less_that_with_no_outer_waters_kJ_per_mol": -36.6}]}, {"species": "[Ru(HO₂)₂(H₂O)₄]⁺", "spin": "doublet", "spins_tried": ["doublet"], "ωB97M-V_⟨S²⟩": 0.753, "coordination_number": 6, "shape": "octahedral", "opposite_each_other": ["H₂O and H₂O", "H₂O and O of HO₂", "H₂O and O of HO₂"], "bonds_to_the_centre": [{"donor": "O of HO₂", "B3LYP-D4_lengths_Å": [1.913, 1.914], "ωB97M-V_bond_orders": [0.72, 0.72]}, {"donor": "H₂O", "B3LYP-D4_lengths_Å": [2.117, 2.121, 2.153, 2.155], "ωB97M-V_bond_orders": [0.31, 0.3, 0.25, 0.25]}], "ωB97M-V_charges_e": {"Ru": 1.29, "HO₂, on average": -0.47, "H₂O, on average": 0.17}, "ωB97M-V_spin_on_the_centre": 0.83, "the_ligands'_movable_protons_are_on": {"O": 2}, "most_positive_proton": {"on": "O", "ωB97M-V_charge_e": 0.442, "B3LYP-D4_bond_length_Å": 0.972}, "ωB97M-V_levels_eV": {"highest filled": -8.983, "lowest empty": -0.155}, "ωB97M-V_dipole_D": 12.8, "ωB97M-V_SMD_solvation_energy_kJ_per_mol": -391.0, "B3LYP-D4_zero_point_energy_kJ_per_mol": 357.1, "symmetry_number": 2, "searched": {"relaxations by the learned potential": 704, "constitutions ranked by DFT": 55, "forms that DFT began to relax": 21}, "B3LYP-D4_harmonic_wavenumbers_cm⁻¹": "55 77 107 129 142 143 156 166 171 195 199 215 237 247 266 328 336 346 356 361 390 408 434 480 495 556 592 688 693 708 715 796 799 826 829 1290 1291 1580 1580 1586 1588 3557 3568 3712 3714 3728 3732 3762 3765 3802 3807", "B3LYP-D4_atoms_Å": "Ru 0.000 0.000 0.000; O -0.531 -0.135 1.833; O 0.380 -0.927 2.657; O -0.992 -1.533 -0.574; O -2.371 -1.242 -0.960; O 1.280 1.660 0.490; O -1.650 1.280 -0.350; O 0.569 0.351 -2.049; O 1.635 -1.318 0.298; H 0.814 -0.244 3.201; H -2.878 -1.642 -0.230; H 2.016 1.453 1.090; H 0.832 2.432 0.876; H -1.978 1.734 0.445; H -2.359 0.657 -0.621; H 1.526 0.381 -2.219; H 0.200 1.158 -2.446; H 2.503 -0.924 0.104; H 1.617 -1.475 1.266", "its_clusters_with_outer_waters": [{"hydrogen_bonds_given_to_the_outer_waters": 8, "hydrogen_bonds_taken_from_them": 4, "ωB97M-V_charge_on_them_e": 0.45, "B3LYP-D4_bonds_to_the_centre_Å": {"O of HO₂": [1.935, 1.936], "H₂O": [2.108, 2.115, 2.122, 2.127]}, "ωB97M-V_chemical_potential_less_that_with_no_outer_waters_kJ_per_mol": -41.1}], "the_first_cluster's_B3LYP-D4_atoms_Å": "Ru 0.000 0.000 0.000; O -0.265 0.048 1.917; O 0.786 -0.599 2.692; O -1.108 -1.567 -0.260; O -2.544 -1.308 -0.246; O 1.267 1.686 0.163; O -1.735 1.208 -0.234; O 0.356 0.154 -2.072; O 1.716 -1.232 0.201; H 1.089 0.158 3.267; H -2.785 -1.629 0.674; H 2.228 1.476 0.344; H 0.975 2.328 0.861; H -1.942 1.822 0.525; H -2.420 0.497 -0.213; H 0.645 -0.679 -2.547; H -0.378 0.578 -2.582; H 1.984 -1.054 1.123; H 1.514 -2.208 0.214; O -2.479 0.422 3.315; H -1.602 0.253 2.873; H -2.293 0.460 4.265; O -2.268 2.732 1.900; H -3.010 3.356 1.880; H -2.510 2.013 2.536; O 1.186 -3.853 0.578; H 0.634 -3.715 1.388; H 1.952 -4.373 0.863; O -0.377 -3.709 -1.724; H 0.229 -4.040 -1.029; H -0.778 -2.928 -1.268; O 4.187 1.608 3.273; H 3.260 1.614 3.611; H 4.627 0.888 3.750; O 1.525 1.636 3.964; H 1.083 2.315 3.392; H 1.235 1.814 4.872; O -2.979 -2.156 2.255; H -2.962 -1.299 2.732; H -2.098 -2.552 2.447; O 1.115 -2.076 -3.290; H 2.056 -2.244 -3.130; H 0.631 -2.763 -2.758; O 3.838 1.145 0.610; H 3.968 0.199 0.444; H 4.008 1.264 1.580; O -0.360 -3.094 2.729; H 0.089 -2.234 2.901; H -0.267 -3.604 3.548; O 0.379 3.300 2.150; H 0.581 4.248 2.145; H -0.606 3.223 2.108; O -1.704 1.648 -2.999; H -1.915 1.697 -2.043; H -2.466 1.203 -3.402"}], "run_times": ["a search by a learned potential (OrbMol-v2, with a cheap continuum), with single points by B3LYP-D4 in C-PCM water in PySCF, 5 runs (3 to 22 atoms): 18 to 434 s each on 8 vCPUs (AMD EPYC).", "relaxation of the likeliest forms by B3LYP-D4 in C-PCM water, in PySCF, 5 runs (19 atoms): 627 to 1,093 s each on 8 vCPUs (AMD EPYC).", "a search by a learned potential (OrbMol-v2, with a cheap continuum), with single points and forces by B3LYP-D4 in C-PCM water in PySCF, 4 runs (19 to 22 atoms): 260 to 520 s each on 8 vCPUs (AMD EPYC, Intel Xeon).", "relaxation of the likeliest forms by B3LYP-D4 in C-PCM water, in PySCF, 2 runs (3 atoms): 17 to 31 s each on 4 vCPUs (AMD EPYC).", "vibrations by B3LYP-D4 in C-PCM water, in PySCF, 2 runs (3 atoms): 5 to 7 s each on 4 vCPUs (AMD EPYC).", "def2-TZVPD single points in PySCF, in four functionals in SMD water, and in ωB97M-V also in C-PCM and a vacuum, 14 runs (3 to 19 atoms): 11 to 853 s each on 4 vCPUs (AMD EPYC, Intel Xeon).", "vibrations by B3LYP-D4 in C-PCM water, in PySCF, 2 runs (19 atoms): 349 to 433 s each on 16 vCPUs (AMD EPYC).", "a search of outer waters by a learned potential (OrbMol-v2, with a cheap continuum), 5 runs (39 to 55 atoms): 526 to 1,038 s each on 32 vCPUs (AMD EPYC).", "relaxation with outer waters by B3LYP-D4 in C-PCM water, in PySCF, 5 runs (39 to 55 atoms): 289 to 1,706 s each on 16 vCPUs (AMD EPYC, Intel Xeon).", "vibrations with outer waters by B3LYP-D4 in C-PCM water, in PySCF, 9 runs (39 to 55 atoms): 663 to 2,667 s each on 32 vCPUs (AMD EPYC, Intel Xeon).", "def2-TZVPD single points in PySCF, in three functionals in SMD water (55 atoms): 1,922 s on 16 vCPUs (AMD EPYC).", "def2-TZVPD single points in PySCF, in three functionals in SMD water, 3 runs (39 atoms): 1,070 to 1,214 s each on 8 vCPUs (AMD EPYC).", "def2-TZVPD single points in PySCF, in three functionals in SMD water (55 atoms): 1,162 s on 32 vCPUs (AMD EPYC).", "ωB97M-V/def2-QZVPPD single point in SMD water, in PySCF, 2 runs (19 atoms): 219 to 253 s each on 8 vCPUs (AMD EPYC, Intel Xeon).", "ωB97M-V/def2-QZVPPD single point in SMD water, in PySCF, 2 runs (3 atoms): 8 s each on 4 vCPUs (AMD EPYC)."]}